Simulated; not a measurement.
{"material": "amorphous SiO₂/largely crystalline HfO₂ with an oxide layer of Y", "family": "dipole layers between amorphous silica and largely crystalline hafnia", "design": {"dopant": "Y", "codopant": null, "share": 50}, "added_cations_1e14_per_cm2": {"Y": 7.26}, "method": "Learned potentials made this structure. NEP89 quenched the two films, and PET-MAD relaxed them, and then, with every mass set to 25 u, melted the middle of the stack at 5000 K, held it at 3200 K for 4.5 ps, cooled it to 1400 K in 9 ps and then to 100 K, and relaxed it. r²SCAN at 500 eV (PAW, Γ point, dipole correction) then relaxed it for up to 12 steps, towards 0.12 eV/Å. Atoms tagged 0 stayed where the potentials put them, and those tagged 2 moved as one body. The undoped stacks' and crystalline oxides' values were calculated beforehand in the DFT code, with the same PAW files. A threshold shift is the vacuum step of a blank, which is the same stack with a layer of HfO₂, less this stack's.", "check_against_measurements": "This method missed its check: for six elements, differences between mean shifts were 0.32 V off, where 0.25 was allowed and predicting no change gives 0.44. That supports a large change's direction, and not its size. The other quantities are unchecked. Measured with Y alone, in other stacks: −0.14 V for 0.1 nm of its oxide, and −0.22 V for 0.7 nm (Zheng et al., IEEE Transactions on Electron Devices, 2022).", "limits": "There is no silicon channel, gate metal or fixed charge, and the layer was put at the interface by hand. The potentials have no explicit long-range electrostatics. PET-MAD's energies favour large dipoles more than r²SCAN's do, so it probably exaggerates differences between layers. The slab's free faces can set its gap. The melt's height is fixed by an assumed volume for each oxide, which the added thickness mostly repeats.", "note": "This is one small glass. Its step scatters from glass to glass by 0.6 to 1.2 V, depending on the layer, so only the mean of many is a prediction. A state's shares are as the DFT code divides it among the atoms, and another division would give other shares.", "zero_of_the_shifts": "The blank only adds HfO₂ to HfO₂, which should shift nothing, yet its vacuum step lies 0.26 ± 0.05 V from that of the stack with no layer, for an unknown cause. So the zero of these shifts is unsure by about that much, and those from the blank were mostly more negative than the measured ones.", "threshold_shift_of_all_cells_V": {"mean": -0.468, "standard_error": 0.07, "cells": 128, "mean_from_the_stack_with_no_layer": -0.203}, "r2SCAN": {"vacuum_step_hafnia_less_silica_eV": -0.911, "slab_gap_eV": 4.267, "highest_filled_state_shares": {"Si": 0.0, "O": 0.96, "Hf": 0.04, "Y": 0.0}, "lowest_empty_state_shares": {"Si": 0.0, "O": 0.44, "Hf": 0.4, "Y": 0.16}, "threshold_shift_V": -0.705, "largest_force_left_eV_per_angstrom": 0.094, "dopants": {"Y": {"effective_coordination_number": 5.17, "oxygen_bond_angstrom": 2.254, "share_of_its_oxygens_on_Si": 0.41, "share_of_its_oxygens_on_Hf": 0.66}}, "Si_O_Si_bridges": 41, "oxygens_on_one_Si": 14, "O_O_bonds": 0}, "structure_from_the_learned_potentials": {"cell_angstrom": [10.5, 10.5, 29.0], "elements": "Si O Si O O O O O O Si O O O O Si Si O Si O Si O O O O Si O Si Si O O Si O O Si Si Si O O O Si O Si O O O Si Si Si Si O O O O O O O O O O O Si Si O O Si O O Si O O O O Hf O O O O O O O O O O O Hf Hf Hf O Hf O O O O O Hf Hf O O Hf O Hf O O O Hf O O O O Hf Hf O O Hf O O O O Hf Hf O O Hf Hf O O Hf O O Hf O O O Hf Hf O O O Hf O Hf O Hf O Y Y O Y O O O O O O Y O Y Y O O Y Y O O", "tags": "11101010110010101110000110000110000010011010110111100110111000100001110011112122211211121222111221212222121122212221211121121112211112211221222211111111111111111111", "positions_angstrom": [[8.15, 6.336, 11.036], [10.45, 0.876, 10.168], [2.683, 8.307, 11.707], [9.895, 1.526, 6.142], [3.046, 3.424, 12.737], [2.95, 8.216, 5.419], [2.176, 4.216, 15.175], [3.954, 6.67, 8.844], [9.73, 6.017, 10.889], [9.528, 1.835, 13.334], [7.539, 0.433, 5.373], [5.524, 9.154, 5.344], [1.564, 7.098, 11.577], [8.316, 4.594, 7.785], [6.774, 8.966, 10.781], [4.426, 3.384, 8.667], [3.943, 7.665, 12.478], [7.232, 4.522, 8.98], [2.048, 2.33, 10.49], [0.412, 2.685, 6.684], [1.203, 8.597, 7.331], [1.874, 0.763, 8.309], [1.94, 2.366, 6.268], [7.314, 5.985, 9.7], [7.891, 3.689, 11.84], [10.326, 4.081, 6.119], [7.068, 9.426, 5.814], [8.041, 10.284, 8.414], [0.317, 2.795, 8.313], [5.773, 8.307, 9.716], [4.514, 7.359, 13.973], [9.375, 7.399, 7.365], [2.1, 6.208, 6.914], [9.219, 7.242, 5.747], [4.06, 9.236, 6.074], [2.875, 1.327, 7.119], [0.398, 0.953, 13.221], [3.12, 4.274, 8.339], [8.546, 5.795, 5.422], [3.093, 3.137, 14.347], [6.061, 9.661, 11.961], [1.636, 7.568, 6.141], [7.923, 7.903, 11.35], [5.764, 4.244, 8.314], [7.626, 3.518, 10.231], [3.404, 2.466, 11.407], [8.265, 1.59, 6.25], [4.289, 8.23, 9.102], [0.566, 6.738, 10.389], [4.456, 3.119, 10.286], [7.751, 10.04, 9.974], [0.289, 7.352, 5.214], [3.415, 0.221, 6.075], [7.713, 5.309, 12.229], [3.192, 8.762, 10.204], [9.588, 9.929, 8.078], [9.339, 3.112, 12.287], [4.111, 1.217, 12.09], [8.461, 0.697, 12.793], [7.849, 1.303, 7.829], [10.303, 8.498, 8.128], [2.657, 5.803, 8.388], [1.343, 5.872, 9.314], [7.112, 9.356, 7.446], [8.732, 4.411, 6.241], [4.313, 8.902, 7.625], [8.168, 8.371, 5.213], [1.032, 1.723, 9.363], [1.802, 9.404, 12.508], [0.035, 8.168, 9.724], [4.19, 2.051, 7.765], [7.878, 3.098, 5.748], [3.513, 8.708, 17.35], [9.417, 2.736, 17.627], [1.05, 8.317, 19.529], [9.631, 8.131, 17.968], [0.788, 4.337, 23.786], [1.755, 2.712, 18.256], [4.29, 4.337, 23.786], [0.789, 9.586, 23.787], [9.541, 1.928, 21.777], [2.774, 6.702, 17.693], [3.37, 7.966, 14.996], [7.79, 9.585, 23.786], [6.23, 9.184, 15.862], [5.191, 1.672, 16.551], [5.888, 6.911, 19.295], [4.291, 9.586, 23.786], [2.503, 6.93, 19.677], [6.04, 9.903, 21.967], [6.038, 1.93, 21.777], [9.541, 9.903, 21.966], [4.158, 8.282, 19.35], [7.05, 8.503, 19.46], [9.009, 7.081, 16.318], [2.539, 8.435, 23.357], [4.286, 7.146, 23.724], [5.898, 8.132, 14.249], [9.541, 3.186, 23.359], [9.278, 0.241, 18.305], [4.29, 5.771, 22.256], [7.792, 4.336, 23.787], [7.792, 7.144, 23.727], [4.291, 1.896, 23.733], [9.648, 6.902, 19.583], [2.54, 4.655, 21.968], [6.439, 0.298, 17.627], [9.383, 5.667, 17.919], [9.541, 4.65, 21.964], [6.04, 3.186, 23.36], [9.541, 8.435, 23.358], [0.336, 0.478, 16.255], [0.79, 7.144, 23.731], [4.292, 0.524, 22.261], [2.534, 7.181, 21.773], [4.319, 5.699, 20.15], [0.791, 1.895, 23.732], [4.41, 0.588, 20.187], [7.936, 4.251, 17.654], [0.512, 9.7, 18.049], [2.542, 1.933, 21.778], [6.491, 0.612, 15.086], [9.304, 1.779, 19.529], [2.54, 3.188, 23.361], [7.707, 0.688, 20.217], [0.706, 0.824, 20.029], [2.611, 1.44, 19.422], [6.041, 4.653, 21.968], [6.041, 7.179, 21.775], [6.157, 10.198, 19.514], [7.822, 6.109, 20.148], [0.792, 5.819, 20.116], [7.73, 3.208, 19.449], [7.791, 0.521, 22.259], [0.79, 5.773, 22.257], [6.754, 3.099, 12.824], [4.278, 10.244, 16.177], [7.79, 1.894, 23.729], [0.792, 0.523, 22.26], [1.593, 8.75, 16.524], [7.792, 5.77, 22.257], [9.543, 7.178, 21.775], [6.04, 8.436, 23.356], [2.541, 9.907, 21.969], [10.143, 10.061, 11.664], [0.828, 2.658, 16.343], [8.194, 8.943, 15.882], [8.516, 0.911, 16.318], [4.647, 2.979, 14.925], [10.495, 6.716, 15.209], [6.842, 2.933, 16.449], [2.538, 10.332, 18.278], [6.194, 5.117, 18.333], [9.372, 2.388, 14.847], [6.334, 4.466, 14.6], [4.668, 5.788, 14.278], [1.832, 10.213, 14.706], [5.637, 3.555, 19.817], [2.471, 1.751, 14.961], [4.499, 2.366, 18.293], [2.015, 6.367, 15.679], [6.102, 0.976, 12.951], [7.709, 5.558, 15.92], [5.502, 7.904, 17.249]]}, "structure_after_r2SCAN": {"cell_angstrom": [10.5, 10.5, 29.0], "elements": "Si O Si O O O O O O Si O O O O Si Si O Si O Si O O O O Si O Si Si O O Si O O Si Si Si O O O Si O Si O O O Si Si Si Si O O O O O O O O O O O Si Si O O Si O O Si O O O O Hf O O O O O O O O O O O Hf Hf Hf O Hf O O O O O Hf Hf O O Hf O Hf O O O Hf O O O O Hf Hf O O Hf O O O O Hf Hf O O Hf Hf O O Hf O O Hf O O O Hf Hf O O O Hf O Hf O Hf O Y Y O Y O O O O O O Y O Y Y O O Y Y O O", "tags": "11101010110010101110000110000110000010011010110111100110111000100001110011112122211211121222111221212222121122212221211121121112211112211221222211111111111111111111", "positions_angstrom": [[8.117, 6.421, 10.983], [10.402, 0.856, 10.124], [2.563, 8.426, 11.598], [9.895, 1.526, 6.142], [2.901, 3.625, 12.574], [2.95, 8.216, 5.419], [1.9, 4.507, 14.936], [3.954, 6.67, 8.844], [9.689, 6.05, 10.874], [9.416, 1.979, 13.184], [7.539, 0.433, 5.373], [5.524, 9.154, 5.344], [1.538, 7.126, 11.567], [8.316, 4.594, 7.785], [6.714, 9.018, 10.768], [4.426, 3.384, 8.667], [3.883, 7.893, 12.33], [7.214, 4.587, 8.948], [1.96, 2.395, 10.439], [0.412, 2.685, 6.684], [1.203, 8.597, 7.331], [1.874, 0.763, 8.309], [1.94, 2.366, 6.268], [7.308, 6.069, 9.63], [7.811, 3.803, 11.779], [10.326, 4.081, 6.119], [7.068, 9.426, 5.814], [8.041, 10.284, 8.414], [0.317, 2.795, 8.313], [5.712, 8.329, 9.733], [4.355, 7.559, 13.844], [9.375, 7.399, 7.365], [2.1, 6.208, 6.914], [9.219, 7.242, 5.747], [4.06, 9.236, 6.074], [2.875, 1.327, 7.119], [0.264, 1.075, 13.101], [3.12, 4.274, 8.339], [8.546, 5.795, 5.422], [2.878, 3.428, 14.194], [5.991, 9.775, 11.895], [1.636, 7.568, 6.141], [7.879, 7.976, 11.343], [5.764, 4.244, 8.314], [7.55, 3.584, 10.19], [3.278, 2.552, 11.367], [8.265, 1.59, 6.25], [4.243, 8.24, 9.091], [0.546, 6.738, 10.383], [4.424, 3.093, 10.279], [7.726, 10.061, 9.966], [0.289, 7.352, 5.214], [3.415, 0.221, 6.075], [7.623, 5.417, 12.165], [3.069, 8.812, 10.078], [9.588, 9.929, 8.078], [9.281, 3.246, 12.137], [3.887, 1.299, 12.136], [8.332, 0.851, 12.678], [7.849, 1.303, 7.829], [10.303, 8.498, 8.128], [2.657, 5.803, 8.388], [1.339, 5.873, 9.316], [7.112, 9.356, 7.446], [8.732, 4.411, 6.241], [4.313, 8.902, 7.625], [8.168, 8.371, 5.213], [0.991, 1.706, 9.341], [1.637, 9.506, 12.36], [0.016, 8.166, 9.716], [4.19, 2.051, 7.765], [7.878, 3.098, 5.748], [3.243, 8.971, 17.14], [9.172, 3.022, 17.4], [0.791, 8.557, 19.25], [9.365, 8.423, 17.701], [0.506, 4.637, 23.509], [1.515, 3.028, 18.035], [4.008, 4.637, 23.509], [0.507, 9.886, 23.51], [9.259, 2.228, 21.5], [2.509, 6.956, 17.428], [3.186, 8.208, 14.805], [7.508, 9.885, 23.509], [5.995, 9.454, 15.696], [4.935, 1.938, 16.326], [5.613, 7.191, 19.019], [4.009, 9.886, 23.509], [2.22, 7.147, 19.406], [5.758, 10.203, 21.69], [5.756, 2.23, 21.5], [9.259, 10.202, 21.689], [3.856, 8.536, 19.114], [6.771, 8.785, 19.227], [8.755, 7.367, 16.059], [2.257, 8.735, 23.08], [4.004, 7.445, 23.447], [5.748, 8.293, 14.144], [9.259, 3.486, 23.082], [9.007, 0.518, 18.07], [4.008, 6.07, 21.979], [7.51, 4.636, 23.51], [7.51, 7.444, 23.45], [4.009, 2.196, 23.456], [9.382, 7.188, 19.304], [2.257, 4.955, 21.691], [6.168, 0.553, 17.396], [9.155, 5.958, 17.645], [9.259, 4.95, 21.687], [5.758, 3.485, 23.083], [9.259, 8.735, 23.081], [0.126, 0.74, 16.06], [0.508, 7.444, 23.454], [4.009, 0.824, 21.984], [2.252, 7.481, 21.496], [4.046, 5.958, 19.875], [0.509, 2.195, 23.455], [4.133, 0.876, 19.924], [7.695, 4.541, 17.432], [0.247, 9.988, 17.81], [2.26, 2.233, 21.501], [6.254, 0.866, 14.887], [9.035, 2.067, 19.277], [2.258, 3.487, 23.084], [7.426, 0.982, 19.945], [0.434, 1.105, 19.759], [2.348, 1.723, 19.172], [5.759, 4.953, 21.691], [5.759, 7.479, 21.498], [5.881, 10.476, 19.283], [7.554, 6.388, 19.856], [0.505, 6.071, 19.849], [7.471, 3.503, 19.214], [7.509, 0.82, 21.982], [0.507, 6.072, 21.98], [6.66, 3.23, 12.742], [4.016, 10.502, 15.934], [7.508, 2.194, 23.452], [0.509, 0.823, 21.983], [1.353, 8.999, 16.286], [7.51, 6.07, 21.98], [9.261, 7.478, 21.498], [5.758, 8.736, 23.08], [2.259, 10.207, 21.692], [9.979, 10.092, 11.636], [0.583, 2.935, 16.137], [7.951, 9.242, 15.665], [8.272, 1.186, 16.098], [4.417, 3.292, 14.777], [10.222, 7.058, 14.914], [6.62, 3.182, 16.236], [2.271, 10.612, 18.032], [5.932, 5.392, 18.064], [9.21, 2.607, 14.654], [6.135, 4.691, 14.412], [4.441, 5.985, 14.116], [1.723, 10.479, 14.534], [5.369, 3.844, 19.558], [2.273, 2.046, 14.828], [4.237, 2.635, 18.046], [1.741, 6.665, 15.413], [5.962, 1.138, 12.776], [7.491, 5.811, 15.679], [5.25, 8.166, 17.054]]}, "run_times": ["melt and quench of 2 cells with the learned potential PET-MAD, 64 runs (164 atoms): 2,638 to 8,267 s each on 4 vCPUs (AMD EPYC, Intel Xeon).", "r²SCAN relaxation, 128 runs (164 atoms): 107 to 719 s each on 16 vCPUs (AMD EPYC, Intel Xeon).", "HSE06 single point, 4 runs (164 atoms): 399 to 619 s each on 16 vCPUs (AMD EPYC, Intel Xeon)."]}